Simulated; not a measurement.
{"formula": "Sb2Se3", "space_group": "Pnma", "property": "point defect", "of": {"defect": "In on Sb's site", "site": ["Sb", "4c", 0.3552, 0.25, 0.9615]}, "method": {"name": "DD-RSH-CAM supercell at one k-point, with the atoms relaxed from where r²SCAN+rVV10 left them after a search in PBEsol, and corrected for its size, with r²SCAN+rVV10's changes of energy in a larger supercell of 120 atoms", "program": "VASP 6.6.1, with our DFT code for the band gap and the permittivities, and pydefect 0.10.1 for the correction", "known_error": "This sort of defect wasn't checked systematically, but donors' levels deeper than 0.1 eV were 0.4 eV from measured ones on average, and anion vacancies' 0.2 eV; those tests had no larger supercell and no relaxation in the hybrid. This method failed a later check on impurities of many sorts, though it would have passed without the cases in Ge. It missed 6 of 24 measured levels, and we allowed at most a fifth. With each missed one put at a band edge, it was off by 19% of the gap on average, and a guess of mid-gap by 28%. That leaves out 82 more, which it hadn't settled or hadn't been run for. Of the 17 in hosts other than Ge it missed 3, and was off by 14%, against that guess's 25%."}, "notes": ["Only the nearest neighbours are listed, so longer bonds may be left out. An element's sites are numbered in the order in which the structure lists them.", "The remaining notes are on the crystal's structure and ground state.", "Without spin–orbit coupling, a narrow gap in r²SCAN+rVV10 of a compound of Sb, Te, Hg or Tl can be too wide as well as too narrow."], "caution": "Some of these results are doubtful; see the notes after them.", "structure": {"cell": {"a": 12.011, "b": 3.989, "c": 11.603}, "sites": [["Sb", "4c", 0.0302, 0.25, 0.1709], ["Sb", "4c", 0.3552, 0.25, 0.9615], ["Se", "4c", 0.0531, 0.25, 0.6287], ["Se", "4c", 0.2104, 0.25, 0.306], ["Se", "4c", 0.3721, 0.25, 0.5542]], "relaxed_in": "r²SCAN+rVV10", "starting_structure": "a measured one from the Crystallography Open Database"}, "values": {"host_band_gap_eV": 1.38, "stable_charges": [0, -2], "further_charges_may_be_stable": true, "transition_levels": [{"charges": "0/-2", "above_valence_band_eV": 1.2, "below_conduction_band_eV": 0.18}]}, "ground_state": {"method": "r²SCAN+rVV10", "program": "our DFT code", "energy_above_hull_meV_per_atom": 0, "magnetic_order": "none"}, "notes_on_the_results": {"notes": ["Charges from 0 to −2 were calculated, in a supercell of 60 atoms whose images lie 11.6 Å apart. There, at one mean-value k-point, away from Γ, VASP relaxed 37 defect structures with PBEsol, and then, with r²SCAN+rVV10, the best at each charge that the defect held. A relaxation stops, often at its first step in the second functional, once it is predicted to gain under 4 meV more in the first or 8 meV in the second, and that gain is counted. One that runs out of steps may have up to 50 meV left. The size correction (after Kumagai and Oba) uses a static permittivity of 13 to 111 by axis. Each of two sites of Sb had its own search through the charges. The numbers here are for the site Sb2, on which the defect costs least in r²SCAN+rVV10, to within 0.05 eV, at a charge of 0.", "VASP then relaxed the perfect cell and three of the defect's structures in DD-RSH-CAM, on the same lattice but without dispersion forces. The perfect cell's atoms moved by up to 0.07 Å, which gained 0.55 eV, and the defect's structures were given the same moves beforehand. The valence-band top is the perfect cell's highest level, moved by r²SCAN's step from its k-point to the true top. The gap of 1.38 eV is DD-RSH-CAM's by our DFT code on r²SCAN's structure, plus the 0.04 eV by which relaxing widened it at the cell's k-point. These values leave out spin–orbit coupling, which narrows the ground state's gap by 0.08 eV. DD-RSH-CAM's share of exact exchange falls from 100% at short range to 7% at long range, which is the inverse of the crystal's electronic permittivity, and is half way between at 0.4 Å.", "With r²SCAN+rVV10, VASP also relaxed the states that are stable or nearly so in a larger supercell, of 120 atoms whose images lie 16.7 Å apart, and corrected them likewise. That changed their energies by 0.00 eV at 0, +0.02 eV at −1 and +0.06 eV at −2. DD-RSH-CAM wasn't run in that cell, and its energies at those charges are given the same changes.", "As the Fermi level rises through the gap, the defect's charge goes from 0 to −2. (0/−2) lies 1.20 eV above the valence-band top and 0.18 eV below the conduction-band bottom. It takes more than one electron at once (negative U), and there the charge −1 lies 0.12 eV higher. No positive state was found to be stable in the gap.", "Counting from the valence-band top, the study from r²SCAN+rVV10's energies, in HSE06's gap of 1.4 eV, has (0/−2) at 1.17 eV. That puts (0/−2) 0.24 eV below HSE06's conduction-band bottom.", "At a charge of −2, it has 7 Se at 2.98 to 3.16 Å, where Sb had 5 Se at 2.54 to 2.95 Å, and lies 0.5 Å off the site. At a charge of 0, it has 5 Se at 2.60 to 2.79 Å, where Sb had 5 Se at 2.54 to 2.95 Å, and lies 0.4 Å off the site.", "The defect's own relaxation in DD-RSH-CAM gained 0.03 eV at 0, 0.05 eV at −1 and 0.07 eV at −2.", "The following capture's numbers are only for information, and aren't settled, since one of its two states isn't counted as stable. At a charge of −2 the defect can capture a hole from the valence-band top, which frees 1.08 eV. The atoms then move, by 6.4 amu^½ Å in mass-weighted distance, and give 0.37 eV to phonons, so the emission peaks at 0.72 eV. Of that relaxation, 0.07 eV is the correction for the cell's size, mostly for the ions' polarisation beyond it. The motion and its forces are only those within the cell. By the forces that set off that motion, the phonons' mean energy is 13 meV, and so the Huang–Rhys factor is 29. That makes the band 0.16 eV wide at half its height in the cold, and 0.33 eV at 300 K. The two states' parabolas cross 0.35 eV up, which is the classical barrier to capture without light. Any error in DD-RSH-CAM's gap passes into these energies. This capture is at the level (−1/−2), 1.08 eV above the valence-band top and 0.30 eV below the conduction-band bottom. That isn't among the levels above, since the state at a charge of −1 misses being stable by 0.12 eV where it comes nearest. In that state, with one unpaired electron and 39% of the atoms' spin on one In, it has 5 Se at 2.76 to 2.92 Å, where Sb had 5 Se at 2.54 to 2.95 Å.", "No run was made at a positive charge, since the search stops where PBEsol shows no level of the defect's own for more holes, so such a state isn't ruled out. That near the conduction-band bottom, and at so high a charge, (0/−2) may not lie in the gap at all, given the error of the correction for the cell's size. Not every starting structure settled in the search for a distortion that traps a hole at a charge of −2, so a lower state at a charge of −1 may have been missed.", "The levels on the other site are only for information, and are from r²SCAN+rVV10's energies in the first supercell, counted from HSE06's valence-band top. On Sb1 it costs 0.11 eV more in mid-gap, and has (0/−2) at 1.05 eV.", "The functionals r²SCAN+rVV10, HSE06 and DD-RSH-CAM agree that this defect can turn negative (an acceptor level), and that it is stable at a charge of 0 and −2. A level counts here however deep it is, and needn't dope the crystal. Further charges may be stable in each. The one level that can be compared is (0/−2): r²SCAN+rVV10, HSE06 and DD-RSH-CAM put it 83%, 86% and 87% of the way up their gaps, and differ by 4% of the gap. These results aren't independent: each hybrid starts from r²SCAN+rVV10's structures and spins and tries no other charge, and r²SCAN+rVV10 takes HSE06's band edges.", "Across a series of dopants on Sb's site in this crystal, r²SCAN+rVV10, HSE06 and DD-RSH-CAM mostly agree on the trend of the levels that all three give as values. Among 8 dopants, 13 pairs of those levels have the same charges and lie at least 5% of the gap apart in some functional, and all three put 12 of these pairs in the same order. That leaves out any level that one of them doesn't settle, on which they may agree less. On whether a dopant can turn positive, negative, both or neither anywhere in the gap, they agree for 10 of the 10 whose stable charges all three give."]}, "run_times": {"this_property": ["Our DFT code, r²SCAN DFPT permittivity and Born charges with their ground state (20 atoms, 40 k-points, 240-point k-mesh for the density and further k-points of its own for the field's response): 6.2 min on 16 vCPUs (AMD EPYC).", "Our DFT code, RPA@r²SCAN dielectric matrix at one q-point with its ground state (20 atoms, 2 k-points, 2,319 empty bands, 100 eV screening cutoff): 1.7 min on 16 vCPUs (AMD EPYC).", "Our DFT code, DD-RSH-CAM single point (20 atoms, 32 k-points): 3.4 min on 32 vCPUs (AMD EPYC).", "Our DFT code, DD-RSH-CAM's screened stand-in single point with band energies (20 atoms, 32 k-points, bands at 4 k-points): 4.3 min on 32 vCPUs (AMD EPYC).", "Our DFT code, r²SCAN single point (20 atoms, 20 k-points): 16 s on 4 vCPUs (AMD EPYC).", "Our DFT code, r²SCAN single point (20 atoms, 84 k-points): 13 s on 16 vCPUs (AMD EPYC).", "Our DFT code, r²SCAN single point with band energies, 3 runs (20 atoms, 20 k-points): from 10 s (bands at 41 k-points) to 18 s (bands at 59 k-points) on 16 vCPUs (AMD EPYC), summing to 44 s.", "Our DFT code, r²SCAN single point with band energies (20 atoms, 32 k-points, bands at 4 k-points): 24 s on 4 vCPUs (AMD EPYC).", "Our DFT code, HSE06 single point with band energies (20 atoms, 32 k-points, bands at 4 k-points): 4.3 min on 32 vCPUs (AMD EPYC).", "Our DFT code, r²SCAN DFPT Γ-point phonons, permittivity and Born charges with their ground state (20 atoms, 40 k-points, 240-point k-mesh for the density and further k-points of its own for the field's response): 8.1 min on 16 vCPUs (AMD EPYC).", "Our DFT code, r²SCAN DFPT Γ-point phonons with their ground state (20 atoms, 162 k-points): 3.9 min on 16 vCPUs (AMD EPYC).", "pydefect, finite-size charge corrections, 23 runs: 2 to 5 s each on 4 vCPUs (AMD EPYC), summing to 72 s.", "Its runs, timed or not, include those on the perfect crystal, and the semilocal search for the defect's structures."]}}